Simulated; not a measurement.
{"material": "amorphous HfO₂", "defect": "Au in place of Hf", "method": "These results are calculated by density functional theory, in the hybrid HSE06 unless a key names another functional. The film is modelled by 6 periodic cells, with no surface, which were chosen from 12 for a low energy and a wide gap. First the learned potential PET-MAD-S 1.6 quenched them from the melt at about 70 K/ps, with springs to keep hot anions from pairing. r²SCAN then aged each by keeping whichever of over 100 local disturbances lowered it, and r²SCAN+rVV10 relaxed it to zero stress. Plain r²SCAN then relaxed its atoms once more. Each site is a random Hf atom of a cell. The film only relaxes about the defect, and isn't melted or annealed with it, so an impurity that was there during growth may be bonded otherwise. Our plane-wave PAW DFT code relaxed each charge at fixed volume and spin, first in r²SCAN (500 eV) from distorted starts and from the neighbouring charges' structures, and then in HSE06 (450 eV) from the best of those, at Γ. Spin–orbit coupling and zero-point motion are left out. Charged cells have Kumagai and Oba's correction, and vertical levels that of Gake et al., both in our own code, with the film's dielectric constants from perturbation theory in r²SCAN, at Γ in one to three of its cells.", "known_error": "In our tests, mostly on vacancies, H and main-group guests in oxides and nitrides, a site's thermodynamic level in HSE06 moved by 0.05 eV in VASP at the same structures (root mean square), by 0.2 in a cell four times as large, and by 0.2 with 60% more starts, which moved a mean of six sites by 0.1. Most hardly moved, and a few by 1 eV or more. Those starts moved HSE06's vertical levels by 0.4 eV, and formation energies in both HSE06 and r²SCAN by 0.2, apart from two sites in Si₃N₄. Where we compared them, HSE06's gaps of such cells lay from about 1.5 eV under measured ones (SiO₂ and AlN) to about 1 over (Nb₂O₅), so whether a level near an edge is in a real film's gap isn't settled.", "check_against_measurements": "In HSE06, eleven vertical levels in amorphous oxides were 0.9 eV from measured absorption, photoemission and detrapping energies (root mean square), which misses our bar of 0.6, though an absorption also has the attraction that these leave out. The error in a change was 1.2 eV, against 2.1 for predicting none. HSE06's thermodynamic levels in two silicate glasses failed against redox potentials in melts: under 80% of pairs were in order, and changes were worse than predicting none. A melt compensates each charge and these cells don't, and the errors follow the defect's charge, by about 1 eV for each unit.", "definitions": "A level is the Fermi level at which two relaxed charges are equal in energy, whatever barrier lies between them. A vertical level keeps the atoms of its first charge, and has no attraction between electron and hole. Each method's edges are its own highest filled and lowest empty levels of the same cell with nothing added. They can be tail states, and they and the film's own traps can lie on the miscoordinated atoms that a fast quench leaves. U is the level at which a charge gains an electron less that at which it loses one. It is given only at sites where every carrier is on or beside the defect, and the spin on the Au changes in both steps with no bond between anions made or broken, so its mean needn't be the difference of the mean levels. A carrier counts as spread if under about half of it lies in a sphere of 15 atoms' volume. So small a cell can't hold a shallow, hydrogen-like state. A state with no unpaired electron is spin-restricted. Each method has its own state of each charge, which is the lowest that it found, except that one with a spread carrier has to be 0.7 eV lower to count, and one with a carrier trapped elsewhere 0.5 eV. Charges that weren't tried can be lower, as the film itself can trap further carriers. A bond is any contact within 0.45 Å of the covalent radii's sum that no third atom bridges at over 80°. Formation energies have the Fermi level at the method's own valence edge, and exchange atoms with fcc Au and hcp Hf. They leave out what the glass itself gained, where undoing the defect shows a gain. If the Au held all the change, its formal valence would be the charge plus 4. An atom's spin or share is that in its Voronoi cell.", "charges_tried": ["0", "−1", "−2", "−3"], "site": "6 of 6", "place_angstrom": [8.76, 1.84, 7.6], "bonds_of_the_Hf_that_was_there_in_r2scan": "O at 2.05, O at 2.09, O at 2.13, O at 2.16, O at 2.18, O at 2.23, O at 2.46, O at 2.54 Å", "the_host_cells_atoms_by_number_of_bonds_in_r2scan": {"Hf": {"5": 1, "6": 12, "7": 19, "8": 4}, "O": {"2": 3, "3": 42, "4": 25, "5": 2}}, "structure_before_relaxing_made_from_the_r2scan_host": {"lattice_angstrom": [[11.318, 0.218, -0.187], [0.216, 10.967, -0.018], [-0.187, -0.018, 10.689]], "positions_angstrom": {"Hf1": [10.1, 7.27, 6.88], "Hf2": [10.08, 7.34, -0.16], "Hf3": [4.22, 4.71, 1.27], "Hf4": [3.18, 8.56, 7.41], "Hf5": [4.3, 5.72, 5.97], "Hf6": [0.74, 1.91, 9.26], "Hf7": [3.31, 7.65, 10.53], "Hf8": [9.92, 6.94, 3.65], "Hf9": [4.31, 1.42, 3.61], "Hf10": [8.03, 4.73, 6.18], "Hf11": [7.99, 10.23, 10.1], "Hf12": [1.18, 5.61, 9.34], "Hf13": [7.8, 1.91, 4.42], "Hf14": [5.63, 3.45, 8.88], "Hf15": [8.94, 9.8, 5.06], "Hf16": [10.22, 3.78, 3.94], "Hf17": [-0.33, 9.79, 8.67], "Hf18": [8.78, 4.35, 9.51], "Hf19": [6.71, 10.39, 2.45], "Hf20": [6.57, 7.14, 8.35], "Hf21": [2.04, 3.28, 3.38], "Hf22": [1.45, 6.5, 2.17], "Hf23": [1.15, 5.49, 5.66], "Hf24": [7.9, 4.55, 2.11], "Hf25": [3.75, 8.6, 3.21], "Hf26": [6.62, 7.55, 4.53], "Hf27": [10.22, 2.08, 1.03], "Hf28": [1.9, 0.21, 1.03], "Hf29": [3.78, 1.9, 6.77], "Hf30": [4.54, -0.04, 9.56], "Hf31": [0.54, 1.5, 5.99], "Hf32": [6.94, 7.34, 1.05], "Hf33": [6.18, 10.42, 6.59], "Hf34": [1.08, 9.06, 5.13], "Hf35": [10.05, 9.96, 1.89], "O36": [9.69, 5.17, 2.56], "O37": [3.11, 9.21, 5.15], "O38": [9.78, 5.43, 5.28], "O39": [1.72, 8.12, 3.36], "O40": [7.88, 0.41, 6.14], "O41": [3.01, 9.28, 1.21], "O42": [3.91, 9.16, 9.28], "O43": [-0.02, 0.03, 1.91], "O44": [1.46, 3.71, 9.03], "O45": [4.67, 6.93, 7.61], "O46": [5.22, 1.12, 5.49], "O47": [6.82, 5.11, 8.75], "O48": [8.09, 9.11, 1.48], "O49": [5.84, 8.35, 2.53], "O50": [0.67, 3.43, 5.29], "O51": [7.43, 2.56, 8.99], "O52": [6.85, 9.63, 4.55], "O53": [2.89, 4.73, 4.82], "O54": [10.83, 1.2, 7.48], "O55": [6.56, 8.44, 6.69], "O56": [8.64, 3.49, 0.59], "O57": [6.64, 10.46, 8.54], "O58": [4.18, 3.32, 2.84], "O59": [8.41, 6.46, 7.53], "O60": [6.31, 1.42, 3.07], "O61": [10.65, 7.96, 8.67], "O62": [4.65, 7.15, 4.48], "O63": [10.56, 7.67, 1.81], "O64": [8.84, 0.55, 0.82], "O65": [4.28, 10.51, 7.26], "O66": [7.81, 4.04, 4.18], "O67": [8.43, 6.07, 0.42], "O68": [6.09, 5.48, 1.71], "O69": [6.28, 10.68, 0.41], "O70": [13.85, 1.58, 2.38], "O71": [8.97, 2.56, 2.78], "O72": [8.68, 7.77, 5.19], "O73": [9.27, 3.87, 7.57], "O74": [4.69, 10.48, 3.01], "O75": [0.48, 5.53, 3.71], "O76": [0.31, 5.68, 7.47], "O77": [3.1, 5.57, 10.33], "O78": [8.67, 10.98, 3.39], "O79": [-0.68, 5.29, -0.74], "O80": [1.95, 1.55, 7.47], "O81": [4.43, 3.86, 7.11], "O82": [10.03, 2.55, 9.59], "O83": [2.17, 4.61, 1.87], "O84": [4.95, 3.51, 10.67], "O85": [4.87, 1.65, 8.45], "O86": [10.4, 9.15, 3.78], "O87": [9.76, 2.22, 5.3], "O88": [2.78, 1.97, 4.98], "O89": [3.51, 6.84, 1.9], "O90": [2.57, 6.8, 6.28], "O91": [0.65, 10.94, 4.84], "O92": [10.21, 9.42, -0.15], "O93": [1.0, 6.91, 0.3], "O94": [5.38, 7.29, 10.3], "O95": [8.98, 0.03, 8.69], "O96": [7.32, 2.83, 6.29], "O97": [11.37, 7.46, 5.24], "O98": [12.01, 2.19, 11.05], "O99": [2.2, 7.41, 8.86], "O100": [10.13, 9.39, 6.61], "O101": [0.15, 2.76, 2.81], "O102": [7.8, 8.15, 9.74], "O103": [3.03, 0.9, 10.38], "O104": [7.86, 6.76, 3.06], "O105": [1.33, 9.34, 7.2], "O106": [0.72, -0.22, 9.83], "O107": [6.39, 5.84, 5.77], "Au108": [8.76, 1.84, 7.6]}}, "gap_in_hse06_ev": 5.61, "gap_in_r2scan_ev": 4.49, "levels": [{"charges": "0/−1", "above_valence_edge_in_hse06_ev": 0.68, "below_conduction_edge_in_hse06_ev": 4.93, "above_valence_edge_in_r2scan_ev": 0.36, "notes_on_hse06": ["Here the spin changes on the atoms beside the Au, and hardly on the Au itself."]}, {"charges": "−1/−2", "above_valence_edge_in_hse06_ev": 2.99, "below_conduction_edge_in_hse06_ev": 2.62, "above_valence_edge_in_r2scan_ev": 2.28}, {"charges": "−2/−3", "above_valence_edge_in_hse06_ev": 2.9, "below_conduction_edge_in_hse06_ev": 2.71, "above_valence_edge_in_r2scan_ev": 2.21}, {"charges": "−1/−3", "above_valence_edge_in_hse06_ev": 2.95, "below_conduction_edge_in_hse06_ev": 2.66, "above_valence_edge_in_r2scan_ev": 2.24}], "vertical_levels": [{"from_charge": "0", "to_charge": "−1", "above_valence_edge_in_hse06_ev": 1.69, "below_conduction_edge_in_hse06_ev": 3.92}, {"from_charge": "−1", "to_charge": "−2", "above_valence_edge_in_hse06_ev": 4.62, "below_conduction_edge_in_hse06_ev": 0.99}, {"from_charge": "−2", "to_charge": "−1", "above_valence_edge_in_hse06_ev": 1.52, "below_conduction_edge_in_hse06_ev": 4.09}, {"from_charge": "−2", "to_charge": "−3", "above_valence_edge_in_hse06_ev": 4.6, "below_conduction_edge_in_hse06_ev": 1.01}, {"from_charge": "−3", "to_charge": "−2", "above_valence_edge_in_hse06_ev": 1.75, "below_conduction_edge_in_hse06_ev": 3.86}], "u_by_charge_in_hse06_ev": {"−2": -0.1}, "gained_by_the_glass_itself_in_hse06_ev": 0.47, "gained_by_the_glass_itself_in_r2scan_ev": 0.57, "states_in_hse06": [{"charge": "0", "unpaired_electrons": 1, "carriers": "on or beside the defect", "lowest_of_the_charges_tried_at_fermi_levels": "below 0.68 eV", "formation_energy_in_r2scan_ev": 12.27, "bonds_of_the_added_Au": "O at 1.94, O at 1.97, O at 1.97, O at 2.02 Å", "atoms_with_most_spin": [{"atom": "O95", "spin": 0.66, "from_the_added_atom_angstrom": 2.0, "bonds": "Au at 1.97, Hf at 2.19, Hf at 2.32 Å"}, {"atom": "Au108", "spin": 0.12}], "other_minima": [{"uncorrected_energy_over_this_in_hse06_ev": -0.27, "unpaired_electrons": 1, "carriers": "some trapped elsewhere in the film"}], "unpaired_electrons_tried_in_either_method": [1, 3], "starts": {"HSE06": 3, "r²SCAN": 14}, "largest_force_ev_per_angstrom": 0.044, "relaxed_positions_of_atoms_that_moved_over_0.15_angstrom": {"Hf2": [10.44, 7.36, -0.18], "Hf3": [4.38, 5.0, 1.46], "Hf6": [0.94, 1.69, 9.24], "Hf7": [3.28, 7.83, 10.69], "Hf10": [7.95, 4.55, 6.36], "Hf11": [7.73, 10.27, 10.1], "Hf12": [1.36, 5.45, 9.33], "Hf13": [7.84, 1.71, 4.6], "Hf14": [5.02, 4.26, 9.08], "Hf15": [8.76, 9.52, 5.11], "Hf17": [-0.23, 9.8, 8.47], "Hf18": [8.81, 4.65, 9.58], "Hf20": [6.69, 7.37, 7.94], "Hf24": [7.48, 3.96, 2.14], "Hf25": [3.74, 8.62, 3.37], "Hf26": [6.65, 7.24, 4.1], "Hf28": [1.75, 0.22, 1.15], "Hf30": [4.46, 0.26, 9.53], "Hf35": [9.84, 9.91, 1.9], "O36": [9.11, 5.09, 2.73], "O37": [3.05, 9.16, 5.3], "O38": [9.71, 5.24, 5.41], "O39": [1.73, 8.05, 3.51], "O40": [7.78, 0.19, 5.94], "O41": [2.93, 9.36, 1.36], "O42": [3.94, 9.26, 9.42], "O43": [-0.18, -0.03, 1.95], "O45": [5.25, 8.48, 6.95], "O47": [5.0, 6.15, 8.01], "O48": [7.85, 9.3, 1.27], "O49": [5.73, 8.4, 2.38], "O51": [6.98, 4.5, 8.66], "O52": [6.69, 9.27, 4.58], "O53": [2.88, 4.87, 4.71], "O54": [11.09, 0.95, 7.49], "O55": [7.71, 8.87, 7.04], "O57": [6.55, 10.87, 8.56], "O58": [4.29, 3.43, 2.84], "O59": [8.49, 6.27, 7.73], "O63": [10.77, 7.56, 1.81], "O65": [4.28, 10.9, 7.45], "O66": [7.54, 3.78, 4.41], "O67": [8.61, 6.4, 0.01], "O68": [6.32, 5.71, 2.45], "O69": [6.12, 10.92, 0.44], "O72": [8.66, 7.45, 5.15], "O73": [9.38, 3.87, 7.74], "O74": [4.63, 10.53, 3.18], "O75": [0.35, 5.36, 3.65], "O77": [3.39, 4.96, 10.21], "O78": [8.5, 10.76, 3.37], "O79": [-0.43, 5.26, -0.69], "O80": [2.01, 1.68, 7.37], "O81": [4.39, 3.93, 6.96], "O82": [10.12, 2.3, 9.57], "O84": [5.74, 4.02, 11.19], "O85": [4.66, 2.23, 8.81], "O87": [9.86, 2.11, 5.13], "O88": [2.94, 2.14, 4.97], "O90": [2.7, 6.73, 6.46], "O91": [0.84, 10.92, 4.8], "O92": [9.86, 9.29, -0.15], "O93": [1.32, 6.91, 0.28], "O94": [5.04, 6.83, 10.88], "O95": [8.83, 0.13, 8.58], "O96": [7.57, 2.56, 6.61], "O97": [11.37, 7.3, 5.21], "O99": [2.5, 7.24, 8.92], "O100": [10.33, 9.27, 6.39], "O102": [6.96, 8.32, 9.7], "O103": [2.7, 0.9, 10.25], "O104": [8.15, 7.45, 2.74], "O106": [0.56, -0.45, 9.97], "O107": [6.5, 5.97, 5.83], "Au108": [8.85, 2.04, 8.09]}}, {"charge": "−1", "unpaired_electrons": 0, "carriers": "on or beside the defect", "lowest_of_the_charges_tried_at_fermi_levels": "above 0.68 eV and below 2.95 eV", "formation_energy_in_r2scan_ev": 12.63, "correction_included_in_hse06_ev": 0.17, "bonds_of_the_added_Au": "O at 1.95, O at 1.97, O at 2.05, O at 2.07 Å", "unpaired_electrons_tried_in_either_method": [0, 2], "starts": {"HSE06": 1, "r²SCAN": 18}, "largest_force_ev_per_angstrom": 0.014, "relaxed_positions_of_atoms_that_moved_over_0.15_angstrom": {"Hf2": [10.46, 7.35, -0.17], "Hf3": [4.39, 5.0, 1.47], "Hf6": [0.94, 1.68, 9.24], "Hf7": [3.29, 7.83, 10.69], "Hf10": [7.95, 4.54, 6.35], "Hf11": [7.81, 10.31, 10.04], "Hf12": [1.37, 5.45, 9.33], "Hf13": [7.84, 1.72, 4.61], "Hf14": [5.02, 4.26, 9.07], "Hf15": [8.75, 9.52, 5.11], "Hf18": [8.81, 4.65, 9.56], "Hf20": [6.68, 7.38, 7.93], "Hf24": [7.49, 3.97, 2.14], "Hf25": [3.74, 8.64, 3.37], "Hf26": [6.65, 7.25, 4.09], "Hf28": [1.76, 0.22, 1.14], "Hf30": [4.48, 0.26, 9.54], "Hf32": [7.0, 7.43, 0.93], "Hf34": [0.97, 9.04, 5.23], "Hf35": [9.85, 9.93, 1.91], "O36": [9.12, 5.1, 2.72], "O38": [9.72, 5.24, 5.4], "O39": [1.74, 8.04, 3.52], "O40": [7.75, 0.18, 5.93], "O41": [2.93, 9.35, 1.37], "O42": [3.94, 9.28, 9.44], "O43": [-0.16, -0.02, 1.96], "O45": [5.22, 8.48, 6.96], "O47": [5.0, 6.13, 8.01], "O48": [7.88, 9.31, 1.24], "O49": [5.74, 8.41, 2.36], "O51": [6.98, 4.49, 8.66], "O52": [6.68, 9.26, 4.56], "O53": [2.88, 4.88, 4.72], "O54": [11.11, 0.96, 7.49], "O55": [7.68, 8.85, 7.0], "O57": [6.52, 10.88, 8.54], "O58": [4.3, 3.43, 2.84], "O59": [8.49, 6.27, 7.73], "O63": [10.79, 7.54, 1.81], "O65": [4.25, 10.89, 7.45], "O66": [7.56, 3.79, 4.39], "O67": [8.62, 6.4, 0.0], "O68": [6.32, 5.71, 2.44], "O69": [6.14, 10.96, 0.44], "O72": [8.65, 7.45, 5.14], "O73": [9.37, 3.87, 7.73], "O74": [4.65, 10.54, 3.16], "O75": [0.36, 5.37, 3.65], "O77": [3.4, 4.97, 10.21], "O78": [8.5, 10.76, 3.37], "O79": [-0.42, 5.25, -0.68], "O80": [2.0, 1.72, 7.37], "O81": [4.37, 3.94, 6.96], "O82": [10.13, 2.27, 9.59], "O84": [5.74, 4.02, 11.19], "O85": [4.66, 2.24, 8.81], "O87": [9.86, 2.12, 5.13], "O88": [2.95, 2.15, 4.97], "O90": [2.7, 6.75, 6.45], "O91": [0.83, 10.93, 4.8], "O92": [9.92, 9.3, -0.14], "O93": [1.33, 6.9, 0.29], "O94": [5.06, 6.84, 10.86], "O96": [7.56, 2.56, 6.58], "O97": [11.37, 7.3, 5.21], "O99": [2.51, 7.25, 8.92], "O100": [10.31, 9.26, 6.4], "O102": [7.0, 8.34, 9.67], "O103": [2.72, 0.92, 10.25], "O104": [8.16, 7.46, 2.72], "O106": [0.58, -0.43, 9.97], "O107": [6.5, 5.98, 5.82], "Au108": [8.86, 2.03, 8.11]}}, {"charge": "−2", "unpaired_electrons": 1, "carriers": "on or beside the defect", "formation_energy_in_r2scan_ev": 14.91, "correction_included_in_hse06_ev": 0.52, "bonds_of_the_added_Au": "O at 2.11, O at 2.13, O at 2.23, O at 2.26 Å", "atoms_with_most_spin": [{"atom": "Au108", "spin": 0.51}, {"atom": "O73", "spin": 0.17, "from_the_added_atom_angstrom": 2.1, "bonds": "Hf at 2.03, Hf at 2.04, Au at 2.11 Å"}, {"atom": "O82", "spin": 0.14, "from_the_added_atom_angstrom": 2.2, "bonds": "Hf at 2.13, Au at 2.23, Hf at 2.24, Hf at 2.25 Å"}, {"atom": "O96", "spin": 0.1, "from_the_added_atom_angstrom": 2.3, "bonds": "Hf at 1.99, Hf at 2.09, Au at 2.26 Å"}], "unpaired_electrons_tried_in_either_method": [1], "starts": {"HSE06": 1, "r²SCAN": 16}, "largest_force_ev_per_angstrom": 0.029, "relaxed_positions_of_atoms_that_moved_over_0.15_angstrom": {"Hf2": [10.43, 7.3, -0.17], "Hf3": [4.4, 4.99, 1.46], "Hf4": [3.24, 8.66, 7.51], "Hf6": [0.89, 1.74, 9.27], "Hf7": [3.31, 7.81, 10.68], "Hf10": [7.95, 4.55, 6.32], "Hf11": [7.82, 10.3, 10.04], "Hf12": [1.4, 5.47, 9.32], "Hf13": [7.82, 1.77, 4.58], "Hf14": [5.08, 4.26, 9.07], "Hf15": [8.75, 9.55, 5.11], "Hf18": [8.95, 4.47, 9.46], "Hf20": [6.72, 7.38, 7.92], "Hf24": [7.55, 4.03, 2.1], "Hf25": [3.75, 8.63, 3.36], "Hf26": [6.66, 7.26, 4.08], "Hf28": [1.76, 0.22, 1.14], "Hf30": [4.47, 0.27, 9.56], "Hf32": [7.04, 7.42, 0.91], "Hf35": [9.86, 9.94, 1.9], "O36": [9.2, 5.13, 2.65], "O39": [1.75, 8.06, 3.51], "O40": [7.72, 0.22, 5.92], "O41": [2.95, 9.34, 1.35], "O42": [3.96, 9.28, 9.46], "O45": [5.22, 8.47, 6.95], "O47": [5.06, 6.12, 8.01], "O48": [7.87, 9.32, 1.24], "O49": [5.75, 8.41, 2.36], "O51": [7.03, 4.44, 8.66], "O52": [6.68, 9.28, 4.55], "O53": [2.89, 4.9, 4.71], "O54": [11.05, 0.99, 7.54], "O55": [7.67, 8.87, 6.97], "O57": [6.52, 10.87, 8.55], "O58": [4.29, 3.43, 2.84], "O59": [8.5, 6.28, 7.7], "O63": [10.82, 7.51, 1.81], "O65": [4.21, 10.87, 7.48], "O66": [7.67, 3.88, 4.3], "O67": [8.63, 6.35, 0.0], "O68": [6.33, 5.73, 2.42], "O69": [6.13, 10.98, 0.45], "O72": [8.66, 7.48, 5.13], "O75": [0.4, 5.37, 3.65], "O77": [3.42, 5.01, 10.21], "O78": [8.5, 10.76, 3.36], "O79": [-0.38, 5.24, -0.7], "O80": [1.97, 1.71, 7.37], "O81": [4.31, 3.95, 6.97], "O84": [5.74, 4.01, 11.18], "O85": [4.67, 2.24, 8.8], "O87": [9.82, 2.14, 5.13], "O88": [2.95, 2.19, 4.97], "O90": [2.72, 6.77, 6.45], "O91": [0.8, 10.96, 4.84], "O92": [9.94, 9.25, -0.08], "O93": [1.36, 6.89, 0.28], "O94": [5.09, 6.86, 10.85], "O95": [8.93, -0.12, 8.65], "O96": [7.31, 2.66, 6.41], "O99": [2.53, 7.27, 8.91], "O100": [10.32, 9.27, 6.39], "O102": [7.03, 8.34, 9.66], "O103": [2.71, 0.93, 10.25], "O104": [8.18, 7.46, 2.72], "O106": [0.57, -0.4, 9.98], "O107": [6.5, 6.0, 5.8], "Au108": [8.71, 1.91, 8.02]}}, {"charge": "−3", "unpaired_electrons": 0, "carriers": "on or beside the defect", "lowest_of_the_charges_tried_at_fermi_levels": "above 2.95 eV", "formation_energy_in_r2scan_ev": 17.12, "correction_included_in_hse06_ev": 1.06, "bonds_of_the_added_Au": "O at 2.09, O at 2.12 Å", "unpaired_electrons_tried_in_either_method": [0, 2], "starts": {"HSE06": 1, "r²SCAN": 16}, "largest_force_ev_per_angstrom": 0.027, "relaxed_positions_of_atoms_that_moved_over_0.15_angstrom": {"Hf2": [10.38, 7.25, -0.17], "Hf3": [4.41, 4.97, 1.44], "Hf6": [0.84, 1.72, 9.28], "Hf7": [3.31, 7.78, 10.68], "Hf10": [8.01, 4.53, 6.36], "Hf11": [7.8, 10.28, 10.07], "Hf12": [1.41, 5.45, 9.32], "Hf13": [7.81, 1.79, 4.53], "Hf14": [5.14, 4.22, 9.06], "Hf15": [8.73, 9.54, 5.11], "Hf18": [9.09, 4.26, 9.33], "Hf20": [6.72, 7.39, 7.91], "Hf24": [7.61, 4.06, 2.04], "Hf26": [6.66, 7.22, 4.07], "Hf28": [1.77, 0.18, 1.14], "Hf30": [4.46, 0.25, 9.55], "Hf31": [0.35, 1.51, 6.06], "Hf32": [7.04, 7.39, 0.9], "Hf33": [6.07, 10.28, 6.59], "Hf35": [9.87, 9.92, 1.89], "O36": [9.26, 5.14, 2.59], "O39": [1.75, 8.05, 3.49], "O40": [7.63, 0.22, 5.82], "O42": [3.95, 9.25, 9.45], "O43": [-0.12, -0.07, 1.98], "O44": [1.48, 3.56, 9.06], "O45": [5.18, 8.43, 6.92], "O47": [5.12, 6.07, 8.02], "O48": [7.86, 9.3, 1.24], "O49": [5.74, 8.39, 2.35], "O51": [7.11, 4.35, 8.58], "O52": [6.66, 9.25, 4.53], "O53": [2.9, 4.9, 4.71], "O54": [11.0, 0.97, 7.57], "O55": [7.64, 8.89, 6.94], "O57": [6.45, 10.71, 8.55], "O59": [8.47, 6.34, 7.66], "O63": [10.83, 7.5, 1.8], "O65": [4.16, 10.85, 7.48], "O66": [7.76, 3.91, 4.27], "O67": [8.61, 6.34, 0.04], "O68": [6.34, 5.72, 2.4], "O69": [6.12, 10.97, 0.45], "O72": [8.66, 7.48, 5.12], "O73": [9.55, 3.96, 7.45], "O75": [0.43, 5.37, 3.64], "O76": [0.46, 5.68, 7.5], "O77": [3.45, 4.97, 10.19], "O78": [8.5, 10.74, 3.34], "O79": [-0.37, 5.21, -0.71], "O80": [1.92, 1.72, 7.36], "O81": [4.27, 3.95, 7.0], "O82": [10.19, 2.57, 9.65], "O84": [5.77, 4.01, 11.14], "O85": [4.7, 2.2, 8.78], "O87": [9.78, 2.14, 5.1], "O88": [2.96, 2.24, 4.96], "O90": [2.74, 6.76, 6.45], "O92": [9.92, 9.21, -0.07], "O93": [1.38, 6.87, 0.27], "O94": [5.09, 6.84, 10.84], "O95": [8.93, -0.12, 8.74], "O96": [7.22, 2.72, 6.33], "O99": [2.55, 7.24, 8.9], "O100": [10.28, 9.27, 6.41], "O102": [7.04, 8.31, 9.66], "O103": [2.72, 0.9, 10.26], "O104": [8.18, 7.45, 2.72], "O106": [0.57, -0.44, 9.99], "O107": [6.5, 5.98, 5.77], "Au108": [8.13, 1.6, 7.89]}}]}